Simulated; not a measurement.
{"formula": "CsK2Sn2Cl7", "space_group": "Imm2", "property": "orbital make-up of the electronic states", "method": {"name": "r²SCAN+rVV10, with Löwdin's projections of the states", "program": "our DFT code", "known_error": "In our tests on 61 crystals, our DFT code and VASP agreed within 0.05 eV on a centre and 1 point on a share nine times in ten, but another choice of orbitals often changes a share by 10 to 60% of itself, and typically moves a centre by 0.1 eV, or by 0.3 for an early metal's d and 0.7 for a metal's p."}, "notes": ["Our DFT code projects the states on free atoms' orbitals, made orthogonal by Löwdin's method, and our own script averages over energy, so counts and shares are approximate.", "A shell's centre is the mean energy of the middle 80% of its filled states, over all its element's atoms, and its marks are the means around their 10% and 90% points. Its count includes its share of the bonds, so a formally empty shell has one too.", "Energies are from the valence-band top, and states are counted down to −17 eV. A shell may have gaps between its marks, so its centre is a mean and needn't be a level. Weight in a distant band can pull a mark far out, and the centre too.", "The shares of the highest filled and the lowest empty state are means over any states that are degenerate with them. Those within 0.3 eV can differ, since a flatter band nearby can outweigh that state.", "The rest of the states lies in shells that aren't named, such as most elements' outer s, or in no orbital, as between the atoms. Most metals' empty p shells aren't projected on, so their neighbours' counts and shares take in part of that weight.", "The empty d shell of Cs isn't projected on, so the other atoms' shares take in part of that weight.", "These states are calculated without spin–orbit coupling, which would split Cs 5p and Sn 5p.", "The remaining notes are on the crystal's structure and ground state.", "The gap of a halide in r²SCAN+rVV10 is typically 25 to 35% too narrow, by our tests.", "With spin–orbit coupling a gap in r²SCAN+rVV10 is usually too narrow, so it needn't be nearer the real one than the gap without."], "caution": "The crystal's structure or ground state is in some doubt; see the notes after the results.", "structure": {"cell": {"a": 5.756, "b": 22.451, "c": 6.068}, "sites": [["Cs", "2a", 0, 0, 0], ["K", "4d", 0, 0.2631, 0.5752], ["Sn", "4d", 0, 0.3821, 1.0099], ["Cl", "2b", 0, 0.5, 0.9323], ["Cl", "4d", 0, 0.1167, 0.5278], ["Cl", "4d", 0, 0.2559, 1.0813], ["Cl", "4d", 0, 0.3991, 0.4189]], "relaxed_in": "r²SCAN+rVV10", "starting_structure": "a calculated one from the Alexandria database"}, "values": {"filled_shells": {"Cs 5p": {"electrons_per_atom": 6.0, "centre_eV": -7.8, "lower_mark_eV": -7.8, "upper_mark_eV": -7.8}, "K 3p": {"electrons_per_atom": 6.0, "centre_eV": -12.8, "lower_mark_eV": -12.9, "upper_mark_eV": -12.6}, "Sn 5s": {"electrons_per_atom": 1.9, "centre_eV": -5.08, "lower_mark_eV": -8.6, "upper_mark_eV": -0.7}, "Sn 5p": {"electrons_per_atom": 1.4, "centre_eV": null, "lower_mark_eV": null, "upper_mark_eV": -1.4}, "Cl 3p": {"electrons_per_atom": 5.6, "centre_eV": -2.8, "lower_mark_eV": -4.3, "upper_mark_eV": -2.0}}, "shares_within_0.3_eV_of_the_valence_band_top_percent": {"Cl 3p": 52, "Sn 5s": 32, "Sn 5p": 14, "the rest": 2}, "shares_within_0.3_eV_of_the_conduction_band_bottom_percent": {"Sn 5p": 82, "Cl 3p": 6, "the rest": 12}, "shares_of_the_highest_filled_state_percent": {"Cl 3p": 50, "Sn 5s": 33, "Sn 5p": 15, "the rest": 2}, "shares_of_the_lowest_empty_state_percent": {"Sn 5p": 85, "Cl 3p": 3, "the rest": 12}}, "ground_state": {"method": "r²SCAN+rVV10", "program": "our DFT code", "energy_above_hull_meV_per_atom": 50, "magnetic_order": "none"}, "notes_on_the_results": {"notes": ["Part of Sn 5p lies far down, among the s bands, which pull its lower mark down to −15.2 eV, and can pull its centre too, which comes out at −5.13 eV, so neither is given as a value.", "The highest energy at which Cs 5p holds most of the states is −7.77 eV, and the next band begins 0.20 eV above that. The highest energy at which K 3p holds most of the states is −12.47 eV, and the next band begins 4.60 eV above that.", "The remaining notes are on the crystal's structure and ground state.", "The crystal's relaxation moved far from the starting structure."]}, "run_times": {"this_property": ["Our DFT code, r²SCAN+rVV10 single point with density of states (12 atoms, 5×5×5 k-mesh, 10×10×10 k-mesh for the density of states): 75 s on 16 vCPUs (Intel Xeon)."]}}